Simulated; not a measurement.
{"formula": "BaHf(PO4)2", "space_group": "C2/m", "property": "point defect", "of": {"defect": "Hf vacancy"}, "method": {"name": "r²SCAN supercell at one k-point, searched from several starting structures in PBEsol, corrected for its size, and set against HSE06's band edges", "program": "VASP 6.6.1, with our DFT code for the band edges and the permittivity, and pydefect 0.10.1 for the correction"}, "notes": ["Charges from +2 to −4 were calculated, in a supercell of 48 atoms whose images lie 9.5 Å apart. There, at one mean-value k-point, away from Γ, VASP relaxed 14 defect structures with PBEsol, and then, with r²SCAN, the best at each charge that the defect held. A relaxation stops, often at its first step in the second functional, once it is predicted to gain under 4 meV more in the first or 8 meV in the second, and that gain is counted. One that runs out of steps may have up to 50 meV left. The size correction (after Kumagai and Oba) uses a static permittivity of 8.1 to 17.8 by axis.", "The band edges are HSE06's, by our DFT code, 6.8 eV apart. Aligned by the mean electrostatic potential, HSE06's valence-band top lies 0.81 eV below r²SCAN's, and its conduction-band bottom 0.43 eV above r²SCAN's, whose gap is 5.58 eV with the supercell's settings. These values leave out spin–orbit coupling, which narrows the ground state's gap by 0.02 eV. Unless it is said below, a deep level stays put while those edges move, so its depth changes by that edge's shift.", "The remaining notes are on the crystal's structure and ground state.", "The gap in r²SCAN is typically 20 to 30% too narrow, by our tests."], "caution": "Some of these results are doubtful; see the notes after them.", "structure": {"cell": {"a": 8.546, "b": 5.313, "c": 7.892, "beta": 93.46}, "sites": [["Ba", "2a", 0, 0, 0], ["Hf", "2c", 0, 0, 0.5], ["P", "4i", 0.3636, 0, 0.719], ["O", "4i", 0.2282, 0, 0.5828], ["O", "4i", 0.313, 0, 0.8991], ["O", "8j", 0.0349, 0.2637, 0.3111]], "relaxed_in": "r²SCAN", "starting_structure": "a calculated one from the Materials Project"}, "values": {"stable_charges": null, "transition_levels": null, "formation_energy_with_fermi_level_at_valence_band_top_eV": null, "formation_energy_with_fermi_level_in_mid_gap_eV": null}, "ground_state": {"method": "r²SCAN", "program": "our DFT code", "energy_above_hull_meV_per_atom": 0, "magnetic_order": "none"}, "notes_on_the_results": {"notes": ["The defect's levels aren't settled, since at a charge of −2 and −4 the whole cell rearranged. Started from the same rearrangement, the perfect supercell gains nothing that matters in PBEsol, so the rearrangement is the defect's own, and reaches too far for this cell.", "These further numbers aren't settled. States at a charge of −2 and −4 aren't counted, since the whole cell rearranged. If they are counted, then by r²SCAN's own states, at −2 and −4, (−2/−4) lies 2.53 eV above the valence-band top. The formation energy in mid-gap is then 4.69 eV, under the conditions of growth that favour the defect most."], "on_the_method": {"known_error": "This sort of defect wasn't checked systematically, but donors' levels deeper than 0.1 eV were 0.4 eV from measured ones on average, and anion vacancies' 0.6 eV; formation energies were 0.5 eV off for Schottky and Frenkel pairs, nearly all in halides, and a like calculation of neutral oxygen vacancies was 0.8 eV off."}}, "run_times": {"this_property": ["Our DFT code, r²SCAN single point (12 atoms, 48 k-points): 9 s on 4 vCPUs (AMD EPYC).", "Our DFT code, HSE06 single point with band energies (12 atoms, 30 k-points, bands at 3 k-points): 56 s on 16 vCPUs (AMD EPYC).", "Our DFT code, r²SCAN single point with band energies (12 atoms, 108 k-points, bands at 4 k-points): 10 s on 4 vCPUs (AMD EPYC).", "Our DFT code, r²SCAN DFPT Γ-point phonons, permittivity and Born charges with their ground state (12 atoms, 48 k-points, further k-points of its own for the field's response): 26 s on 16 vCPUs (AMD EPYC).", "pydefect, finite-size charge corrections, 16 runs: 2 to 3 s each on 4 vCPUs (AMD EPYC), summing to 36 s.", "Its runs, timed or not, include those on the perfect crystal, and any on an element, but not those behind its hull of competing phases."]}}